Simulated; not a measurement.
{"material": "amorphous Ge₂₉Se₆₆S₅", "family": "selector and phase-change alloys", "design": {"base": "Se", "second": "Ge", "second_percent": 29, "third": "S", "third_percent": 5, "fourth": null, "fourth_percent": 0}, "nominal_atomic_percent": {"Ge": 29.0, "S": 5.0, "Se": 66.0}, "method": "One cell of this glass, which learned potentials quenched from the melt and DFT then relaxed. One cell's values scatter about the glass's. The melts were cooled under a load, which was chosen to bring six trial glasses near their measured densities. So fast a quench leaves more disorder than a real glass has, and the composition may really crystallise or unmix. VASP then calculated the cells in r²SCAN+rVV10 at one k-point, without spin. A cell counts as relaxed if no force is over 0.15 eV/Å. A learned potential proposes how the ions follow a strain or a field, and directions in which it slides are pinned. That can leave one cell's modulus a fifth too high. The moduli are Voigt's averages, an upper bound. Neighbours are counted within 0.4 Å of the sum of their covalent radii but not across four-membered rings, and their means are over the atoms. The mean bond length averages each kind of bond's median. The formation energy is from the elements' crystals and molecules, whose runs had their own cutoff and k-meshes, with no correction. The electrons' responses are plain r²SCAN's. The spectrum is of independent electrons on a finer mesh, with the empty bands raised by HSE06's shift. Tauc's line is fitted where α is 100,000 to 400,000 per cm. The index is at 1550 nm, from that spectrum alone. The index leaves out the defects' absorption, below the Tauc gap or under 0.25 eV in r²SCAN. A nearly gapless cell's index can be a fifth from the others'.", "check_against_measurements": {"summary": "Against measurements on chalcogenide films and glasses, this method's mean error, and its root-mean-square error in a change, were: density 3% low and 4% (32 cases, and 1 with no value); Young's modulus 14% low and 20% (32 cases); index 7% high and 11% (18 cases); dielectric constant κ 4% high and 24% (8 cases, and 2 with no value); Tauc gap 22% low and 29% (27 cases). Over amorphous materials of all sorts, they were 1% high and 2% for 50 bond lengths, and 1% high and 13% for 53 coordination numbers. Between like materials the Tauc gap did no better than predicting no change. There were too few cases to judge dielectric constant κ. No formation energy or thermal conductivity was compared.", "properties": {"density": {"bar": "met", "least_change_taken_as_resolved": "10%"}, "Young's modulus": {"bar": "missed, with an error in a change of 20%, against a bar of 13% and 44% for predicting no change", "least_change_taken_as_resolved": "22%"}, "refractive index": {"bar": "missed, with an error in a change of 11%, against a bar of 3.5% and 22% for predicting no change", "least_change_taken_as_resolved": "13%"}, "mean bond length": {"bar": "missed, with an error in a change of 2.7% among films, against a bar of 2% and 22% for predicting no change", "least_change_taken_as_resolved": "4%"}, "mean coordination number": {"bar": "missed, with an error in a change of 13% (15% among films), against a bar of 10% and 69% for predicting no change", "least_change_taken_as_resolved": "17%"}}, "failed": {"Tauc gap, between like materials": "an error in a change of 29%, against a bar of 9% and 24% for predicting no change"}}, "atoms_in_the_cell": {"Ge": 29, "S": 5, "Se": 66}, "density_g_per_cm3": 4.126, "youngs_modulus_gpa": 19.539, "mean_coordination": 2.58, "mean_bond_length_angstrom": 2.369, "formation_energy_ev_per_atom": -0.176, "bulk_modulus_gpa": 13.154, "shear_modulus_gpa": 7.8, "failures": [], "structure_from_the_learned_potential": {"cubic_cell_side_angstrom": 14.427, "positions_angstrom": {"Ge": [[7.677, 6.612, 12.571], [4.111, 2.838, 10.293], [10.592, 13.757, 12.858], [2.555, 1.338, 4.439], [0.96, 11.102, 2.04], [13.333, 3.344, 8.155], [9.415, 11.093, 10.51], [5.231, 9.781, 4.7], [4.583, 13.793, 11.114], [0.164, 10.762, 5.578], [12.134, 9.71, 2.966], [3.347, 11.577, 13.503], [9.733, 5.233, 14.184], [13.408, 8.053, 11.782], [8.641, 11.66, 7.517], [7.048, 9.577, 1.721], [7.505, 7.144, 4.666], [4.431, 6.341, 11.571], [11.701, 6.319, 9.214], [13.849, 8.342, 0.319], [10.22, 4.822, 6.307], [4.217, 9.122, 14.043], [10.429, 2.886, 1.493], [13.808, 1.834, 2.261], [13.978, 9.044, 8.594], [12.433, 1.225, 11.103], [2.706, 3.864, 7.029], [11.78, 11.462, 7.792], [4.313, 7.13, 6.482]], "S": [[7.326, 9.244, 5.346], [0.568, 8.017, 10.244], [12.954, 10.785, 9.537], [4.789, 13.355, 13.283], [10.113, 10.328, 3.685]], "Se": [[14.247, 6.478, 13.347], [2.205, 2.361, 0.363], [4.776, 3.203, 8.016], [9.278, 7.553, 14.044], [3.883, 11.752, 10.123], [8.677, 3.242, 5.421], [12.583, 7.547, 7.378], [6.899, 7.256, 2.36], [2.8, 0.87, 10.564], [1.054, 2.388, 7.901], [5.351, 10.994, 2.71], [6.652, 9.77, 13.847], [5.633, 5.907, 13.571], [10.281, 1.539, 12.032], [9.363, 1.384, 6.696], [13.401, 4.819, 9.982], [7.173, 11.375, 9.305], [5.962, 6.225, 9.708], [10.168, 9.858, 7.112], [7.9, 12.69, 5.486], [12.538, 4.168, 6.074], [2.374, 6.155, 7.475], [12.014, 7.729, 1.672], [4.908, 8.895, 8.011], [11.777, 2.373, 3.367], [13.082, 12.53, 6.125], [5.204, 13.955, 6.122], [13.28, 9.991, 13.132], [2.079, 12.738, 0.78], [1.856, 11.62, 4.179], [11.184, 7.649, 11.064], [9.02, 1.047, 0.975], [1.388, 9.831, 7.36], [6.176, 2.395, 11.392], [8.755, 12.387, 12.5], [0.847, 0.996, 13.356], [7.31, 7.917, 10.641], [10.251, 13.041, 8.76], [12.278, 1.299, 8.736], [2.813, 4.612, 11.234], [4.271, 0.68, 2.919], [9.753, 14.111, 5.155], [13.299, 0.505, 0.323], [8.661, 4.423, 1.74], [3.687, 8.028, 4.405], [8.813, 4.57, 12.115], [6.199, 5.661, 6.023], [10.649, 13.81, 0.875], [2.665, 3.705, 4.665], [9.88, 6.683, 4.846], [5.814, 1.21, 4.605], [1.426, 8.839, 1.477], [14.219, 2.642, 11.896], [12.721, 13.367, 11.798], [13.553, 8.865, 4.64], [0.63, 3.698, 1.411], [4.524, 10.861, 6.689], [0.422, 0.465, 3.867], [13.062, 11.6, 1.87], [1.979, 11.78, 11.494], [9.695, 5.211, 8.585], [6.543, 0.365, 10.233], [3.543, 8.495, 11.729], [9.14, 10.772, 1.742], [2.933, 0.195, 6.506], [11.795, 4.12, 14.417]]}}, "structure_relaxed_by_dft": {"cubic_cell_side_angstrom": 14.438, "positions_angstrom": {"Ge": [[7.683, 6.656, 12.586], [4.137, 2.879, 10.318], [10.549, 13.807, 12.8], [2.607, 1.322, 4.356], [0.918, 11.08, 2.047], [13.359, 3.351, 8.126], [9.347, 11.095, 10.535], [5.229, 9.852, 4.755], [4.551, 13.812, 11.149], [0.155, 10.716, 5.596], [12.14, 9.623, 3.019], [3.321, 11.519, 13.508], [9.83, 5.338, 14.176], [13.438, 8.04, 11.787], [8.62, 11.645, 7.534], [7.094, 9.629, 1.778], [7.524, 7.224, 4.747], [4.394, 6.368, 11.65], [11.724, 6.294, 9.231], [13.814, 8.297, 0.342], [10.236, 4.867, 6.335], [4.232, 9.115, 14.217], [10.543, 2.951, 1.446], [13.923, 1.82, 2.169], [14.01, 9.018, 8.61], [12.386, 1.214, 11.011], [2.723, 3.837, 7.001], [11.766, 11.406, 7.864], [4.293, 7.16, 6.486]], "S": [[7.318, 9.33, 5.445], [0.613, 8.009, 10.269], [13.0, 10.762, 9.587], [4.698, 13.383, 13.334], [10.137, 10.232, 3.795]], "Se": [[14.267, 6.458, 13.356], [2.304, 2.048, 0.204], [4.787, 3.224, 8.026], [9.271, 7.648, 14.059], [3.819, 11.812, 10.104], [8.678, 3.356, 5.353], [12.632, 7.505, 7.391], [6.962, 7.317, 2.433], [2.801, 0.928, 10.601], [1.042, 2.351, 7.827], [5.413, 11.073, 2.765], [6.66, 9.83, 13.919], [5.667, 5.861, 13.594], [10.251, 1.581, 11.973], [8.804, 1.546, 6.823], [13.429, 4.784, 9.997], [7.11, 11.396, 9.287], [5.891, 6.293, 9.749], [10.137, 9.791, 7.256], [8.105, 12.704, 5.417], [12.546, 4.22, 6.066], [2.335, 6.134, 7.408], [12.004, 7.644, 1.722], [4.836, 8.917, 8.041], [11.919, 2.391, 3.289], [13.02, 12.44, 6.127], [5.266, 13.944, 6.002], [13.211, 9.949, 13.175], [2.013, 12.702, 0.763], [1.819, 11.616, 4.186], [11.211, 7.635, 11.072], [9.098, 1.129, 0.948], [1.407, 9.824, 7.38], [6.204, 2.408, 11.397], [8.714, 12.431, 12.525], [0.823, 0.817, 13.194], [7.278, 7.968, 10.662], [10.233, 13.012, 8.793], [12.158, 1.372, 8.646], [2.803, 4.618, 11.274], [4.325, 0.706, 2.819], [9.792, 14.304, 5.493], [13.312, 0.509, 0.24], [8.812, 4.518, 1.766], [3.723, 8.067, 4.392], [8.855, 4.633, 12.137], [6.216, 5.728, 6.101], [10.665, 13.845, 0.81], [2.743, 3.682, 4.634], [9.889, 6.762, 4.911], [5.9, 1.186, 4.501], [1.405, 8.828, 1.438], [14.228, 2.562, 11.8], [12.653, 13.37, 11.681], [13.627, 8.791, 4.643], [0.886, 3.552, 1.239], [4.444, 10.893, 6.735], [0.472, 0.435, 3.792], [13.017, 11.533, 1.907], [1.923, 11.784, 11.512], [9.703, 5.199, 8.615], [6.542, 0.349, 10.279], [3.495, 8.495, 11.909], [9.191, 10.806, 1.87], [3.013, 0.209, 6.436], [11.894, 4.179, 14.353]]}}, "run_times": ["melt and quench on a learned NEP in LAMMPS, and an anneal on PET-MAD-S 1.6, 6 runs (100 atoms): 999 to 1,063 s each on 4 vCPUs (AMD EPYC).", "r²SCAN+rVV10 relaxation in VASP, 6 runs (100 atoms): 476 to 1,883 s each on 16 vCPUs (AMD EPYC).", "r²SCAN response to a field in VASP, 4 runs (100 atoms): 1,614 to 2,347 s each on 16 vCPUs (AMD EPYC).", "r²SCAN+rVV10 force constants in VASP, 4 runs (100 atoms): 649 to 1,145 s each on 16 vCPUs (AMD EPYC).", "r²SCAN+rVV10 elastic constants in VASP, 5 runs (100 atoms): 939 to 1,310 s each on 16 vCPUs (AMD EPYC, Intel Xeon).", "HSE06 levels in VASP, 4 runs (100 atoms): 203 to 242 s each on 16 vCPUs (AMD EPYC).", "r²SCAN optical spectrum in VASP, 4 runs (100 atoms): 813 to 1,081 s each on 16 vCPUs (AMD EPYC).", "r²SCAN+rVV10 elastic constants in VASP, with no result: 1,429 s on 16 vCPUs (AMD EPYC)."]}